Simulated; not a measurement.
{"formula": "PdCrTiO6", "space_group": "P4_2nm", "property": "magnetic ground state among collinear orders", "method": {"name": "r²SCAN", "program": "dft", "known_error": "On insulators without a U in our tests, it told rightly whether a magnet has a net moment or is an antiferromagnet in 124 of 135, missed measured ordered moments by 0.4 μB on average, and gave an order to 9 of 22 that really have none. Its competing phases and elements may have used one too. Put on one zero, their energies agreed within 0.13 meV per atom in nine of ten, but about one magnetic run in fifty ended in another state."}, "notes": ["The moments are spins alone, and a site's is that within a sphere whose radius is about 0.4 of its atom's shortest bond.", "A label such as O1 counts that element's sites, in the structure's order."], "caution": "Some of these results are doubtful; see the notes after them.", "structure": {"cell": {"a": 4.522, "c": 8.94}, "sites": [["Pd", "2a", 0, 0, 0], ["Cr", "2a", 0, 0, 0.3352], ["Ti", "2a", 0, 0, 0.6659], ["O", "4c", 0.1907, 0.1907, 0.4995], ["O", "4c", 0.1941, 0.1941, 0.1744], ["O", "4c", 0.2046, 0.2046, 0.829]], "relaxed_in": "r²SCAN", "starting_structure": "a calculated one from the Alexandria database"}, "values": {"magnetic_order": "antiferromagnetic", "kind_of_order_is_decided_in_this_method": true, "net_moment_μB_per_formula_unit": 0.0, "site_moments_μB": {"Cr": [1.63, -1.63], "O1": [0.04, -0.04, 0.0], "O2": [0.05, -0.05, 0.02, -0.02], "O3": [0.06, -0.06]}, "list_of_orders": [{"order": "the ground state's order (spins opposed in half of the Cr–Cr pairs at 4.52 Å and half at 5.50 Å)", "energy_meV_per_magnetic_atom": -2.5}, {"order": "parallel spins", "energy_meV_per_magnetic_atom": 0}, {"order": "spins opposed in none of the Cr–Cr pairs at 4.52 Å and half at 5.50 Å", "energy_meV_per_magnetic_atom": 2.8}, {"order": "spins opposed in none of the Cr–Cr pairs at 4.52 Å and all at 5.50 Å", "energy_meV_per_magnetic_atom": 6.9}, {"order": "spins opposed in all of the Cr–Cr pairs at 4.52 Å and half at 5.50 Å", "energy_meV_per_magnetic_atom": 10.7}]}, "ground_state": {"method": "r²SCAN", "program": "dft", "energy_above_hull_meV_per_atom": 44}, "notes_on_the_results": {"notes": ["By their coarse meshes of k-points, the list's energies can be several meV off.", "Spins are opposed in half of the Cr–Cr pairs at 4.52 Å and in half at 5.50 Å. The spins form (100) layers 2.3 Å apart, two up and two down.", "This is the lowest state found from 13 collinear starts. The list's distances and energies, per Cr, are from rougher runs with fewer k-points, on the structure relaxed from parallel spins. With the two compared states relaxed and with the full k-points, this state lies 4.4 meV per Cr below parallel spins. The list leaves out further states, from +15.8 up.", "In its magnetic order, a distortion strains the crystal by up to 0.4% and shifts atoms by up to 0.05 Å, which is averaged out in the structure that is given. Before that averaging, Cr has 6 O at 1.87 to 1.93 Å.", "Without a U, the gap in r²SCAN of a compound with moments on an open d shell can be several times too narrow."]}}